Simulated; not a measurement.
{"formula": "BiSbSe3", "space_group": "Pnma", "property": "electronic permittivity and Born charges", "method": {"name": "HSE06 perturbation theory, with the ions held, on the structure from r²SCAN+rVV10", "program": "dft", "known_error": "In our tests of HSE06 on 19 crystals without moments, the electronic permittivity was typically 2% from the measured one, and at worst 35% too low."}, "notes": ["Those differ slightly, which adds to the error of any difference between the runs, and can by itself fail a check.", "The structure's stability wasn't tested in HSE06.", "The remaining notes are on the crystal's structure and ground state.", "The ground state's band edges weren't searched for again with spin–orbit coupling, so its gap with that may be too wide. The ground state's two gaps alone don't show whether spin–orbit coupling has inverted the bands.", "Without spin–orbit coupling, the gap in r²SCAN+rVV10 of a compound of Pb, Bi or Po can be far wider than the real one, as it is in PbTe and Bi₂Te₃.", "With spin–orbit coupling a gap in r²SCAN+rVV10 is usually too narrow, unless the bands are inverted, so it needn't be nearer the real one than the gap without."], "caution": "Some of these results are doubtful; see the notes after them.", "values": {"electronic_permittivity": null, "refractive_index": null, "principal_refractive_indices": null, "birefringence": null, "reflectance_below_the_gap": null, "electronic_polarisability_Å3_per_formula_unit": null, "electronic_permittivity_tensor": null, "born_charges_e": null}, "structure": {"cell": {"a": 10.868, "b": 4.076, "c": 13.413}, "sites": [["Bi", "4c", 0.163, 0.25, 0.0378], ["Sb", "4c", 0.0363, 0.25, 0.6367], ["Se", "4c", 0.1457, 0.25, 0.4605], ["Se", "4c", 0.3183, 0.25, 0.2102], ["Se", "4c", 0.4741, 0.25, 0.6293]], "relaxed_in": "r²SCAN+rVV10", "starting_structure": "a calculated one from the Alexandria database"}, "ground_state": {"method": "r²SCAN+rVV10", "program": "dft", "energy_above_hull_meV_per_atom": 13, "magnetic_order": "none"}, "notes_on_the_results": {"notes": ["The numbers that follow are only as calculated, and are too unsure to count as results. The response to a field didn't converge with the k-points of our usual mesh, and no finer one was run.", "Electronic permittivity ε∞, with the ions held: 12.28 along a, 13.99 along b and 9.26 along c, with a mean of 11.84. Well below the gap and above the vibrations, the mean gives a refractive index of 3.441, and the birefringence is 0.698.", "Born charges in e, as means over directions: Bi +5.30 (principal values +2.06, +6.19 and +7.66), Sb +4.57 (principal values +3.44, +4.20 and +6.07), Se1 −3.48 (principal values −4.34, −4.22 and −1.88), Se2 −2.98 (principal values −4.17, −3.47 and −1.30), Se3 −3.41 (principal values −3.87, −3.81 and −2.56).", "Where the gap without exact exchange is narrow or closed, as it is here, HSE06's electronic permittivity can be far off.", "Spin–orbit coupling may invert the bands, and these values, which leave it out, could then be far off.", "The remaining notes are on the crystal's structure and ground state.", "Another structure of this formula, one from the Materials Project in space group Pnma too but with its atoms arranged differently, lies 8 meV per atom below the crystal."]}, "run_times": {"this_property": ["HSE06 single point (20 atoms, 12 k-points): 52 s on 16 vCPUs (AMD EPYC).", "HSE06 DFPT permittivity and Born charges with their ground state (20 atoms, 12 k-points): 35 min on 32 vCPUs (AMD EPYC).", "r²SCAN DFPT permittivity and Born charges with their ground state (20 atoms, 12 k-points): 4.2 min on 16 vCPUs (AMD EPYC).", "r²SCAN DFPT permittivity and Born charges with their ground state (20 atoms, 48 k-points, 144-point k-mesh for the density and further k-points of its own for the field's response): 6.6 min on 16 vCPUs (AMD EPYC).", "Together these used 22 vCPU-hours."]}}